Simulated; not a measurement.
{"formula": "Cu2HfAl", "space_group": "P6_3/mmc", "property": "plasma frequency and Fermi velocity", "method": {"name": "r²SCAN", "program": "The DFT code and BoltzTraP2 26.3.1", "known_error": "In our tests on 28 metals, its plasma frequencies missed the measured ones by 13% in the median and were mostly too high, most of all in the magnets Fe and FeSn, at 1.7 and 2.6 times the measured."}, "notes": ["BoltzTraP2 interpolated the bands from 150 irreducible k-points. The sums over the Fermi surface are at 300 K, without spin–orbit coupling. The plasma frequency is Drude's, unscreened. All electrons are taken to have one mean free path λ, which isn't calculated. Correlations that make electrons heavier are left out."], "values": {"plasma_frequency_eV": 3.82, "rms_fermi_velocity_1e5_m_per_s": 5.19, "resistivity_times_mean_free_path_1e-16_ohm_m2": 18.1, "lowest_plasma_frequency_eV": 3.74, "highest_plasma_frequency_eV": 3.98, "resistivity_times_mean_free_path_along_best_axis_1e-16_ohm_m2": 15.1, "resistivity_times_mean_free_path_along_worst_axis_1e-16_ohm_m2": 20.1}, "structure": {"cell": {"a": 4.174, "c": 7.926}, "sites": [["Cu", "4f", "1/3", "2/3", 0.589], ["Hf", "2c", "1/3", "2/3", 0.25], ["Al", "2a", 0, 0, 0]], "relaxed_in": "r²SCAN", "starting_structure": "a calculated one from the Open Quantum Materials Database"}, "ground_state": {"method": "r²SCAN", "program": "dft", "energy_above_hull_meV_per_atom": 11, "magnetic_order": "none"}, "notes_on_the_results": {"notes": ["The plasma frequency is 3.74 eV in the ab plane and 3.98 along c, with a root mean square of 3.82. On their own k-mesh, these sums have 0.31 states per eV and atom at the Fermi level.", "The resistivity times λ is 20.1 × 10⁻¹⁶ Ω m² in the ab plane and 15.1 along c, with a harmonic mean of 18.1."]}, "run_times": {"this_property": ["r²SCAN single point with band energies, 2 runs (8 atoms, 500 k-points): 16 s (bands at 64 k-points) and 21 s (bands at 150 k-points) on 4 vCPUs (Intel Xeon).", "r²SCAN single point with band energies (8 atoms, 500 k-points, bands at 320 k-points): 15 s on 16 vCPUs (Intel Xeon).", "BoltzTraP2, band interpolation and Boltzmann transport, 2 runs (8 atoms, 7 bands): 6 s (64 irreducible k-points) and 6 s (150 irreducible k-points) on 4 vCPUs (AMD EPYC).", "Together these used 7.3 vCPU-minutes."]}}